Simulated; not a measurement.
{"formula": "BaYFe2O5", "space_group": "P4/mmm", "property": "shifts of the vibrations at Γ with pressure", "method": {"name": "harmonic modes at Γ, from force constants by displacements in r²SCAN+U, in cells with 2% less and more volume, with the shape and atoms relaxed, in the same magnetic order", "program": "The DFT code, with our own scripts for the modes and their slopes", "known_error": "We haven't tested a magnet's slopes against measurement, but in 14 insulators without moments, half of 62 measured slopes, all under 10 cm⁻¹ per GPa, were met within 0.4."}, "notes": ["A Grüneisen parameter is −d ln ν/d ln V, and a slope is that times the frequency over the bulk modulus, both at zero pressure and 0 K.", "A line whose frequency is imaginary or zero is given no shift.", "In our tests, two codes' Grüneisen parameters differed by up to 0.15 for lines above 170 cm⁻¹, and mostly by up to 0.4 for those from 90 to 150, and none under 90 was compared. For a line near 90 cm⁻¹ that pressure softens fast, they were −5.9 and −4.4.", "Polar modes are taken at their transverse frequencies.", "A negative frequency is an imaginary one.", "The remaining notes are on the crystal's structure and ground state.", "A measured crystal that otherwise matches it is reported with a distortion to a lower symmetry, which the calculated one lacks.", "In our tests on oxides, the gap in r²SCAN with a U missed measured ones by 0.5 eV on average, and was about as often too wide as too narrow.", "r²SCAN+U can choose the wrong magnetic order, or give one to a crystal that really has none."], "caution": "The crystal's structure or ground state is in some doubt; see the notes after the results.", "values": {"highest_mode_slope_cm-1_per_GPa": null, "highest_mode_gruneisen_parameter": null, "least_gruneisen_parameter_of_modes_from_50_cm-1": null, "modes": [{"frequency_cm-1": -214, "symmetry": "A2u", "allowed_in": "infrared", "gruneisen_parameter": null, "slope_cm-1_per_GPa": null, "kinetic_energy_and_motion": "O 56%, Fe 30%; stretches Fe–O"}, {"frequency_cm-1": 93, "symmetry": "Eu", "allowed_in": "infrared", "gruneisen_parameter": null, "slope_cm-1_per_GPa": null, "kinetic_energy_and_motion": "Ba 59%, Y 32%"}, {"frequency_cm-1": 119, "symmetry": "A2u", "allowed_in": "infrared", "gruneisen_parameter": null, "slope_cm-1_per_GPa": null, "kinetic_energy_and_motion": "Ba 60%, Fe 21%, O 18%"}, {"frequency_cm-1": 161, "symmetry": "Eg", "allowed_in": "Raman", "gruneisen_parameter": null, "slope_cm-1_per_GPa": null, "kinetic_energy_and_motion": "Fe 71%, O 29%"}, {"frequency_cm-1": 165, "symmetry": "Eu", "allowed_in": "infrared", "gruneisen_parameter": null, "slope_cm-1_per_GPa": null, "kinetic_energy_and_motion": "Y 44%, O 27%, Fe 21%"}, {"frequency_cm-1": 194, "symmetry": "B2u", "allowed_in": "neither Raman nor infrared", "gruneisen_parameter": null, "slope_cm-1_per_GPa": null, "kinetic_energy_and_motion": "O 100%"}, {"frequency_cm-1": 229, "symmetry": "A1g", "allowed_in": "Raman", "gruneisen_parameter": null, "slope_cm-1_per_GPa": null, "kinetic_energy_and_motion": "Fe 92%"}, {"frequency_cm-1": 236, "symmetry": "Eu", "allowed_in": "infrared", "gruneisen_parameter": null, "slope_cm-1_per_GPa": null, "kinetic_energy_and_motion": "O 87%"}, {"frequency_cm-1": 252, "symmetry": "A2u", "allowed_in": "infrared", "gruneisen_parameter": null, "slope_cm-1_per_GPa": null, "kinetic_energy_and_motion": "Y 66%, O 28%"}, {"frequency_cm-1": 288, "symmetry": "Eu", "allowed_in": "infrared", "gruneisen_parameter": null, "slope_cm-1_per_GPa": null, "kinetic_energy_and_motion": "O 67%, Fe 32%"}, {"frequency_cm-1": 311, "symmetry": "Eg", "allowed_in": "Raman", "gruneisen_parameter": null, "slope_cm-1_per_GPa": null, "kinetic_energy_and_motion": "O 76%, Fe 24%"}, {"frequency_cm-1": 341, "symmetry": "A2u", "allowed_in": "infrared", "gruneisen_parameter": null, "slope_cm-1_per_GPa": null, "kinetic_energy_and_motion": "O 79%, Fe 20%"}, {"frequency_cm-1": 346, "symmetry": "B1g", "allowed_in": "Raman", "gruneisen_parameter": null, "slope_cm-1_per_GPa": null, "kinetic_energy_and_motion": "O 100%"}, {"frequency_cm-1": 436, "symmetry": "A1g", "allowed_in": "Raman", "gruneisen_parameter": null, "slope_cm-1_per_GPa": null, "kinetic_energy_and_motion": "O 92%"}, {"frequency_cm-1": 532, "symmetry": "Eu", "allowed_in": "infrared", "gruneisen_parameter": null, "slope_cm-1_per_GPa": null, "kinetic_energy_and_motion": "O 94%; stretches Fe–O"}, {"frequency_cm-1": 534, "symmetry": "Eg", "allowed_in": "Raman", "gruneisen_parameter": null, "slope_cm-1_per_GPa": null, "kinetic_energy_and_motion": "O 95%; stretches Fe–O"}], "bulk_modulus_GPa": 142, "percent_change_of_axes_for_1_percent_of_volume": {"a": 0.23, "c": 0.54}}, "structure": {"cell": {"a": 3.931, "c": 7.463}, "sites": [["Ba", "1a", 0, 0, 0], ["Y", "1b", 0, 0, 0.5], ["Fe", "2h", 0.5, 0.5, 0.2726], ["O", "1c", 0.5, 0.5, 0], ["O", "4i", 0, 0.5, 0.312]], "relaxed_in": "r²SCAN+U (U = 2.5 eV on Fe)", "starting_structure": "a calculated one from the Materials Project"}, "ground_state": {"method": "r²SCAN+U", "program": "dft", "energy_above_hull_meV_per_atom": 36, "magnetic_order": "antiferromagnetic"}, "notes_on_the_results": {"notes": ["An imaginary frequency means that in r²SCAN+U the crystal would distort along that vibration. Moving the atoms along the vibration at 214i cm⁻¹ would lower the space group to P4mm.", "No shift counts as a value, since the structure is unstable as calculated.", "Its harmonic spectrum, by frozen waves, has a mode of 426i cm⁻¹ at M, so the crystal may distort at 0 K, and all of this is for the undistorted structure. In a magnet with a gap, an imaginary mode of over half the spectrum's highest frequency may mean that the electrons' calculated state is itself unstable, or nearly so, to another order of charges or orbitals. Its size may then be far off, and it needn't show that the real crystal distorts.", "The remaining notes are on the crystal's structure and ground state.", "Another structure of this formula, one from the Materials Project in space group Pmma, lies 17 meV per atom below the crystal.", "The lowest calculated mixture of competing phases rests on the fitted energy of Fe, with which that metal's compounds are usually off by 0.1 eV for each of its atoms, and seldom by over 0.3. Alloys and other metal-rich compounds of Fe are left out in r²SCAN+U, and one of them might lower the mixture."]}, "run_times": {"this_property": ["r²SCAN+U relaxation in a fixed cell, 5 runs (18 atoms, 200 k-points, spin-polarised): from 16 s (3 steps) to 24 s (4 steps) on 16 vCPUs (AMD EPYC), summing to 97 s.", "r²SCAN+U finite-difference Γ-point phonons with their ground state, 3 runs (18 atoms, 147 k-points, spin-polarised): 3.2 to 8.1 min each on 16 vCPUs, summing to 16 min.", "Together these used 4.7 vCPU-hours."]}}